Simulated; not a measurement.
{"formula": "ZnGa2S4", "space_group": "I-4", "property": "relaxed structure and ground state", "method": {"name": "PBE", "program": "VASP 6.6.1", "in_general": "The crystal is relaxed with density functional theory in VASP, a plane-wave PAW code, using PBE, a GGA functional, with spin. DFT starts from a learned potential's guess (PET-MAD or PET-OMat) where that lies near the starting structure, and from the starting structure too where the guess goes far. A few collinear magnetic orders are tried wherever a moment survives, and the relaxation keeps the starting symmetry unless such an order lowers it. All this is at 0 K, for perfectly ordered crystals, without zero-point energy, spin–orbit coupling, a Hubbard U or long-range dispersion forces. VASP gives the energies, forces and stresses, and our own optimiser moves the atoms and the cell, with the stress corrected for the finite cutoff."}, "values": {"volume_Å3_per_atom": 21.64, "density_g_per_cm3": 3.65, "formation_energy_eV_per_atom": -0.735, "band_gap_eV": 2.25, "least_direct_gap_eV": 2.25, "magnetic_order": "none"}, "structure": {"cell": {"a": 5.369, "c": 10.511}, "sites": [["Zn", "2a", 0, 0, 0], ["Ga", "2b", 0, 0, 0.5], ["Ga", "2c", 0, 0.5, 0.25], ["S", "8g", 0.241, 0.2508, 0.6301]], "relaxed_in": "PBE", "starting_structure": "a calculated one from the Materials Project", "before_relaxation": {"space_group": "I-4", "cell": {"a": 5.309, "c": 10.415}, "sites": [["Zn", "2a", 0, 0, 0], ["Ga", "2b", 0, 0, 0.5], ["Ga", "2c", 0, 0.5, 0.25], ["S", "8g", 0.2409, 0.2506, 0.6301]]}}, "notes_on_the_results": {"notes": ["Relaxed ZnGa₂S₄: space group I-4, 7 atoms in the primitive cell, 21.64 Å³ per atom, 3.65 g/cm³", "Neighbours: Zn has 4 S at 2.37 Å [ZnS₄ tetrahedron]. Ga1 has 4 S at 2.31 Å [GaS₄ tetrahedron]. Ga2 has 4 S at 2.31 Å [GaS₄ tetrahedron, angles 107 to 114°]. S has 2 Ga at 2.31 Å and 1 Zn at 2.37 Å. The shortest Zn–Ga distance is 3.76 Å and Ga–Ga 3.76 Å.", "Formation energy: −0.735 eV per atom, from hcp Zn (space group P6_3/mmc), α-Ga (space group Cmce) and orthorhombic S₈ (space group Fddd).", "Magnetism: no moments survive from a start with parallel spins.", "Band gap (PBE): 2.25 eV, direct, at Γ."]}, "run_times": {"this_calculation": ["VASP, PBE single point, 2 runs (7 atoms): 17 s (128 k-points) and 18 s (32 k-points, spin-polarised, light settings) on 16 vCPUs (AMD EPYC).", "The learned potential PET-OMat, finite-difference Hessian to precondition DFT's relaxation (7 atoms): 8 s on 4 vCPUs (AMD EPYC).", "VASP, PBE relaxation (7 atoms, 32 k-points, 2 steps): 19 s on 16 vCPUs (AMD EPYC).", "VASP, PBE single point with band energies (7 atoms, 75 k-points, bands at 123 k-points): 45 s on 16 vCPUs (AMD EPYC).", "Together these used 27 vCPU-minutes."]}}